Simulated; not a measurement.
{"series": "Loss of NHtBu from MMe3(NHtBu) as a radical, in the gas", "what_changes": "the central atom, M", "about": "These values are gathered from the members' own records, and the series may have further members that aren't given here. A pair of members is compared in the methods that have both. The methods disagree on it if two put it in opposite orders, each by more than any stated margin, and it's otherwise too close to tell if one is within that margin. Signs are counted likewise. A percentage is null where the mean size is within the margin. Agreement between methods doesn't show that they're right.", "quantities": [{"quantity": "the reaction's enthalpy at 298 K, in kJ/mol", "methods_and_checks": ["Single points, in Gaussian bases, on PBE0-D3(BJ) structures, with shared vibrational and spin–orbit terms. CCSD(T) is in a triple-zeta basis, with MP2's correction to quadruple zeta. A member may never have been made. The check that follows covers only the members that are marked as within it. On 36 measured main-group bond enthalpies (nearly all to H, halogens or alkyls, and none of them to Ga or In), ωB97M-V is off by a mean of 10 kJ/mol (3.1%), and passes the marks that were set beforehand."], "members": [{"member": "SiMe3(NHtBu)", "ωB97M-V": 433.3, "PBE0-D3(BJ)": 403.5, "r²SCAN-D4": 391.5, "ωB97M(2)": 431.6, "CCSD(T)": 425.9}, {"member": "GeMe3(NHtBu)", "ωB97M-V": 343.3, "PBE0-D3(BJ)": 328.8, "r²SCAN-D4": 315.9, "ωB97M(2)": 352.0, "CCSD(T)": 350.3}, {"member": "SnMe3(NHtBu)", "ωB97M-V": 299.8, "PBE0-D3(BJ)": 284.8, "r²SCAN-D4": 271.8, "ωB97M(2)": 306.9, "CCSD(T)": 305.4}], "agreement": {"margin": 4.0, "all methods": {"on_each_member's_sign": {"agree": 3, "disagree": 0}, "on_each_pair's_order": {"agree": 3, "disagree": 0}}, "PBE0-D3(BJ) against ωB97M-V": {"on_each_member's_sign": {"agree": 3, "disagree": 0}, "on_each_pair's_order": {"agree": 3, "disagree": 0}, "mean_difference": -19.8, "mean_absolute_difference_as_percent_of_the_mean_size": 5.5, "mean_absolute_difference_in_changes_between_members_as_percent_of_their_mean_size": 11.5}, "r²SCAN-D4 against ωB97M-V": {"on_each_member's_sign": {"agree": 3, "disagree": 0}, "on_each_pair's_order": {"agree": 3, "disagree": 0}, "mean_difference": -32.4, "mean_absolute_difference_as_percent_of_the_mean_size": 9.0, "mean_absolute_difference_in_changes_between_members_as_percent_of_their_mean_size": 10.8}, "ωB97M(2) against ωB97M-V": {"on_each_member's_sign": {"agree": 3, "disagree": 0}, "on_each_pair's_order": {"agree": 3, "disagree": 0}, "mean_difference": 4.7, "mean_absolute_difference_as_percent_of_the_mean_size": 1.6, "mean_absolute_difference_in_changes_between_members_as_percent_of_their_mean_size": 7.8}, "CCSD(T) against ωB97M-V": {"on_each_member's_sign": {"agree": 3, "disagree": 0}, "on_each_pair's_order": {"agree": 3, "disagree": 0}, "mean_difference": 1.73, "mean_absolute_difference_as_percent_of_the_mean_size": 1.9, "mean_absolute_difference_in_changes_between_members_as_percent_of_their_mean_size": 10.8}}}, {"quantity": "the length of the bond that breaks, in Å", "methods_and_checks": ["Relaxed in PBE0-D3(BJ), in the DFT code. On 33 measured gas-phase bond lengths, PBE0-D3(BJ) is off by a mean of 0.009 Å (0.5%), and passes the marks that were set beforehand."], "members": [{"member": "SiMe3(NHtBu)", "PBE0-D3(BJ)": 1.73}, {"member": "GeMe3(NHtBu)", "PBE0-D3(BJ)": 1.846}, {"member": "SnMe3(NHtBu)", "PBE0-D3(BJ)": 2.043}]}]}